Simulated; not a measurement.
{"series": "Ge in the voids of amorphous compounds that are half Ta", "what_changes": "the other half", "about": "These values are gathered from the members' own records, and the series may have further members that aren't given here. A pair of members is compared in the methods that have both. The methods disagree on it if two put it in opposite orders, each by more than any stated margin, and it's otherwise too close to tell if one is within that margin. Signs are counted likewise. A percentage is null where the mean size is within the margin. Agreement between methods doesn't show that they're right.", "quantities": [{"quantity": "the mean solution energy of an extra atom that was put into a void, against its element, in eV", "methods_and_checks": ["Plane-wave PAW DFT, on paths that a learned potential proposed, in cells of 100 to 120 atoms that learned potentials quenched. The other methods are single points on them, and PBEsol's and RPBE's are scaled to their own volumes. This missed its check. It rests on three loose measurements of Cu's activation energy, with a mark of 25% on average. The last probably includes the energy of solution, and our mean top over the element is 58% under it. We found no value that we could use for amorphous Ta–N, Ta–Si–N, Ti–Si–N, W–N or a carbide. In 32 scored cases in metallic glasses the same barrier was on average 53% off, and too low in all. So these single hops' barriers and rates shouldn't be taken for those of long-range diffusion. No solution energy was checked. Sites differ, so in nitrides and carbides a case's mean solution energy has a standard error of about 0.24 eV (34% of its typical size), and its mean barrier one of 0.23 eV (18%). In other hosts those are 0.16 eV (26%) and 0.18 eV (16%)."], "members": [{"member": "amorphous TaC", "note": "In 1 of 6 places it took a host atom's site. Its record has doubts on 3 of 6 places.", "r²SCAN": 1.0, "PBEsol": 0.4, "RPBE": 0.94}, {"member": "amorphous Ta₅₀C₂₅N₂₅", "note": "Its record has doubts on 1 of 6 places.", "r²SCAN": 1.06, "PBEsol": 0.68, "RPBE": 1.01}, {"member": "amorphous TaN", "note": "In 2 of 6 places it took a host atom's site. Its record has doubts on 2 of 6 places.", "PBEsol": 0.94, "RPBE": 1.45}, {"member": "amorphous Ta₅₀N₃₂O₁₈", "note": "Its record has doubts on 1 of 6 places.", "PBEsol": 0.57, "RPBE": 1.12}]}, {"quantity": "the mean barrier of the lowest single hop that was found from where it came to rest, in eV", "methods_and_checks": ["Plane-wave PAW DFT, on paths that a learned potential proposed, in cells of 100 to 120 atoms that learned potentials quenched. The other methods are single points on them, and PBEsol's and RPBE's are scaled to their own volumes. This missed its check. It rests on three loose measurements of Cu's activation energy, with a mark of 25% on average. The last probably includes the energy of solution, and our mean top over the element is 58% under it. We found no value that we could use for amorphous Ta–N, Ta–Si–N, Ti–Si–N, W–N or a carbide. In 32 scored cases in metallic glasses the same barrier was on average 53% off, and too low in all. So these single hops' barriers and rates shouldn't be taken for those of long-range diffusion. No solution energy was checked. Sites differ, so in nitrides and carbides a case's mean solution energy has a standard error of about 0.24 eV (34% of its typical size), and its mean barrier one of 0.23 eV (18%). In other hosts those are 0.16 eV (26%) and 0.18 eV (16%)."], "members": [{"member": "amorphous TaC", "note": "In 1 of 6 places it took a host atom's site. Its record has doubts on 3 of 6 places.", "r²SCAN": 1.52, "PBEsol": 1.56, "RPBE": 1.39}, {"member": "amorphous Ta₅₀C₂₅N₂₅", "note": "Its record has doubts on 1 of 6 places.", "r²SCAN": 2.19, "PBEsol": 2.15, "RPBE": 2.02}, {"member": "amorphous TaN", "note": "In 2 of 6 places it took a host atom's site. Its record has doubts on 2 of 6 places.", "r²SCAN": 2.68, "PBEsol": 2.67, "RPBE": 2.46}, {"member": "amorphous Ta₅₀N₃₂O₁₈", "note": "Its record has doubts on 1 of 6 places.", "PBEsol": 1.87, "RPBE": 1.77}]}, {"quantity": "the mean energy at that hop's top, against the guest's element, in eV", "methods_and_checks": ["Plane-wave PAW DFT, on paths that a learned potential proposed, in cells of 100 to 120 atoms that learned potentials quenched. The other methods are single points on them, and PBEsol's and RPBE's are scaled to their own volumes. This missed its check. It rests on three loose measurements of Cu's activation energy, with a mark of 25% on average. The last probably includes the energy of solution, and our mean top over the element is 58% under it. We found no value that we could use for amorphous Ta–N, Ta–Si–N, Ti–Si–N, W–N or a carbide. In 32 scored cases in metallic glasses the same barrier was on average 53% off, and too low in all. So these single hops' barriers and rates shouldn't be taken for those of long-range diffusion. No solution energy was checked. Sites differ, so in nitrides and carbides a case's mean solution energy has a standard error of about 0.24 eV (34% of its typical size), and its mean barrier one of 0.23 eV (18%). In other hosts those are 0.16 eV (26%) and 0.18 eV (16%)."]}]}